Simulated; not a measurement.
{"formula": "Sr3NiNb2O9", "space_group": "P-3m1", "property": "lattice thermal conductivity", "of": {"temperature_K": 300}, "method": {"name": "harmonic phonons by finite displacements in r²SCAN+U", "program": "Our DFT code for the forces and phonopy 4.13 for the interpolation, with our own scripts for the force constants and sums", "known_error": "In our tests of r²SCAN, 11 of 136 crystals with a measured structure had an imaginary mode, and in 7 crystals whose lowest mode was at 20i to 73i cm⁻¹, VASP's lay within 9 cm⁻¹ of it."}, "notes": ["Its magnetic state has less symmetry than its space group, as has any distortion that comes with it, which can split modes, and where it makes two kinds of one named point, the softer is listed.", "The remaining notes are on the crystal's structure and ground state.", "In our tests on oxides of divalent Mn or Ni, the gap in r²SCAN with a U was mostly too narrow, by up to 1.8 eV.", "r²SCAN+U can choose the wrong magnetic order, or give one to a crystal that really has none."], "caution": "Some of these results are doubtful; see the notes after them.", "structure": {"cell": {"a": 5.646, "c": 6.94}, "sites": [["Sr", "1a", 0, 0, 0], ["Sr", "2d", "1/3", "2/3", 0.3356], ["Ni", "1b", 0, 0, 0.5], ["Nb", "2d", "1/3", "2/3", 0.8194], ["O", "3e", 0.5, 0, 0], ["O", "6i", 0.1688, 0.8312, 0.6715]], "relaxed_in": "r²SCAN+U (U = 2.4 eV on Ni)", "starting_structure": "a calculated one, made by putting other elements into a structure from the Materials Project or the Crystallography Open Database and relaxing it with the learned potential PET-OMat"}, "values": {"conductivity_W_per_m_K": null}, "ground_state": {"method": "r²SCAN+U", "program": "our DFT code", "energy_above_hull_meV_per_atom": 0, "magnetic_order": "antiferromagnetic"}, "notes_on_the_results": {"notes": ["No conductivity was calculated, since the Boltzmann equation needs every phonon to be real.", "There are imaginary modes at 3 of the 6 wavevectors that were calculated. The lowest calculated mode is 131i cm⁻¹ at A. It has 100% of its kinetic energy on O. O moves furthest. So the crystal would distort at 0 K, unless zero-point motion prevents it. Heat can make such a structure stable, which harmonic phonons can't show."]}, "run_times": {"this_property": ["Our DFT code, r²SCAN+U single point, 132 runs (spin-polarised): from 21 s (30 atoms, 64 k-points) to 71 s (60 atoms, 32 k-points) on 16 vCPUs (AMD EPYC), summing to 1.8 h.", "Our DFT code, PBEsol+U single point (30 atoms, 24 k-points, spin-polarised): 22 s on 4 vCPUs (AMD EPYC).", "Our DFT code, PBEsol+U single point (30 atoms, 96 k-points, spin-polarised): 15 s on 16 vCPUs (AMD EPYC).", "Our DFT code, PBEsol+U relaxation (30 atoms, 24 k-points, spin-polarised, 6 steps): 19 s on 16 vCPUs (AMD EPYC).", "Our DFT code, PBEsol+U single point with band energies, 2 runs (30 atoms, 96 k-points, spin-polarised): 25 s (bands at 22 k-points) and 42 s (bands at 69 k-points) on 16 vCPUs (AMD EPYC).", "Our DFT code, PBEsol+U DFPT permittivity and Born charges with their ground state (30 atoms, 24 k-points, further k-points of its own for the field's response, spin-polarised): 57 s on 16 vCPUs (AMD EPYC).", "phonopy, phonon spectrum and thermal properties from given force constants (15 atoms): 8 s on 4 vCPUs (AMD EPYC).", "phonopy, phonon density of states from given force constants (15 atoms): 4 s on 4 vCPUs (AMD EPYC).", "Together these used 29 vCPU-hours."]}}